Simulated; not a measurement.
{"formula": "ZnGaON", "space_group": "Pca2_1", "property": "surface energy and band edges", "of": {"face": "(1 0 0)", "termination": "ZnGaON, with ZnGaON at 0.92 Å beneath it as cut"}, "method": {"name": "r²SCAN on a slab, with HSE06 for the band edges that are marked so", "program": "dft", "known_error": "In our tests on ten faces, ionisation energies were on average 0.4 eV off in HSE06 and 0.8 in r²SCAN, and up to 1.1 and 1.7 too low (MgO), and seven faces' affinities 0.3 and 0.4 eV off on average, and up to 0.9 and 1.2; the surface energy is untested."}, "notes": ["The band edges are the crystal's own, and leave out the face's states in the gap.", "The cut breaks 6.0 Ga–N (1.92 Å) and 6.0 Zn–O (2.01 Å) bonds per nm², for the two new faces together.", "The slab is bare and stoichiometric. A learned potential (PET-OMat) chose its cut and starting positions, from which r²SCAN relaxed it, with its middle held. A reconstruction may have been missed.", "The remaining notes are on the crystal's structure and ground state.", "The gap of an oxide of Zn, Cd, In or tetravalent Sn in r²SCAN is often half the real one."], "values": {"surface_energy_J_per_m2": 1.5, "ionisation_energy_eV": 6.08, "electron_affinity_eV": 4.36, "ionisation_energy_hse06_eV": 6.6, "electron_affinity_hse06_eV": 3.92, "gap_at_face_eV": 1.49, "filled_surface_states_above_valence_top_eV": 0.24, "tensile_surface_stress_averaged_over_directions_N_per_m": -1.4, "outer_atoms_move_out_from_slab_middle_A": {"O": -0.09, "Zn": -0.3, "Ga": -0.3, "N": 0.03}}, "structure": {"cell": {"a": 5.561, "b": 6.41, "c": 5.206}, "sites": [["Zn", "4a", 0.0792, 0.1336, 0], ["Ga", "4a", 0.0876, 0.6168, 0.0008], ["O", "4a", 0.0735, 0.1325, 0.3904], ["N", "4a", 0.0905, 0.6184, 0.3694]], "relaxed_in": "r²SCAN", "starting_structure": "a calculated one from the Open Quantum Materials Database", "slab": {"atoms": 48, "thickness_A": 16.7, "surface_cell": {"a": 5.21, "b": 6.41, "gamma": 90.0}}}, "ground_state": {"method": "r²SCAN", "program": "dft", "energy_above_hull_meV_per_atom": 10, "magnetic_order": "none"}, "notes_on_the_results": {"notes": ["The remaining notes are on the crystal's structure and ground state.", "The crystal lies 10 meV per atom above another structure of this formula, one from our own calculations in space group P3m1."]}, "run_times": {"this_property": ["The learned potential PET-OMat, first guess at the structure, which DFT may not use (16 atoms): 10 s on 4 vCPUs (AMD EPYC).", "The learned potential PET-OMat, screening and relaxations of candidate slabs, 3 runs (at most 128 atoms): from 44 s (1 face) to 8.4 min (13 faces) on 16 vCPUs (AMD EPYC), summing to 11 min.", "r²SCAN relaxation in a fixed cell, 8 runs (cell with vacuum): from 15 s (32 atoms, 12 k-points, 3 steps) to 52 s (80 atoms, 8 k-points, 4 steps) on 16 vCPUs (AMD EPYC), summing to 4.4 min.", "r²SCAN single point, 8 runs: from 15 s (16 atoms, 72 k-points) to 67 s (48 atoms, 16 k-points, cell with vacuum) on 4 vCPUs (AMD EPYC), summing to 4.8 min.", "r²SCAN single point, 9 runs (cell with vacuum): from 13 s (48 atoms, 6 k-points) to 54 s (80 atoms, 12 k-points) on 16 vCPUs (AMD EPYC), summing to 5.2 min.", "r²SCAN single point with band energies, 4 runs (cell with vacuum): from 47 s (48 atoms, 16 k-points, bands at 28 k-points) to 2.1 min (80 atoms, 12 k-points, bands at 29 k-points) on 16 vCPUs (AMD EPYC), summing to 5.8 min.", "r²SCAN single point with band energies (16 atoms, 54 k-points, bands at 1 k-point): 13 s on 4 vCPUs (AMD EPYC).", "HSE06 single point (16 atoms, 54 k-points): 21 s on 16 vCPUs (AMD EPYC).", "HSE06 single point, 4 runs (cell with vacuum): from 2.8 min (32 atoms, 9 k-points) to 14 min (48 atoms, 6 k-points) on 16 vCPUs (AMD EPYC), summing to 34 min.", "Together these used 16 vCPU-hours.", "These runs were for 4 cuts of its faces together."]}}